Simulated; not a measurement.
{"formula": "CuSb", "space_group": "P6_3/mmc", "property": "relaxed structure and formation energy", "method": {"name": "r²SCAN", "program": "dft", "known_error": "On compounds other than oxides and halides in our tests, it missed measured formation enthalpies by 0.06 eV per atom and volumes by 1.6% on average. Its competing phases and elements may have used any of our builds. Put on one zero, their energies agreed within 0.13 meV per atom in nine of ten, but about one magnetic run in fifty ended in another state."}, "notes": ["A learned potential took the relaxation's first steps, and DFT finished it. No distortion of lower symmetry was looked for, except any that an order of spins or orbitals brings, so the crystal may be unstable against one.", "The values with spin–orbit coupling rest on a further run, with no atom moved. All the others leave it out.", "The hull is built from a list of measured and predicted phases of these elements, in the same method. Most of those were relaxed by a learned potential and then loosely by DFT, which in a few left the potential's cell as it was.", "In our tests the cohesive energies of 22 transition metals missed by 0.4 eV per atom on average, and a compound carries its elements' errors in proportion.", "The states at the Fermi level are averaged over about 0.1 eV.", "The formation energy is relative to fcc Cu and rhombohedral Sb.", "Our list of phases has no other structure of this formula, so none was compared."], "values": {"formation_energy_eV_per_atom": 0.04, "energy_above_hull_meV_per_atom": 40, "cohesive_energy_eV_per_atom": 3.18, "band_gap_eV": 0.0, "states_at_fermi_level_per_eV_per_atom": 0.44, "unenhanced_sommerfeld_coefficient_mJ_per_K2_per_mol_of_atoms": 1.05, "density_g_per_cm3": 7.99, "volume_Å3_per_atom": 19.27, "magnetic_order": "none", "formation_energy_with_spin_orbit_eV_per_atom": 0.042, "band_gap_with_spin_orbit_eV": 0.0, "states_at_fermi_level_with_spin_orbit_per_eV_per_atom": 0.44, "dimensions_of_bonding": 3, "is_polar": false, "nearest_neighbours_Å": {"Cu–Cu": 2.55, "Cu–Sb": 2.73}, "neighbours": {"Cu": "2 Cu at 2.55 Å and 6 Sb at 2.73 Å", "Sb": "6 Cu at 2.73 Å"}, "shortest_distances_of_other_pairs_Å": {"Sb–Sb": 3.51}, "lowest_mixture_of_other_formulas": [{"formula": "Cu", "share_of_atoms": 0.5}, {"formula": "Sb", "share_of_atoms": 0.5}], "energy_above_that_mixture_meV_per_atom": 40}, "structure": {"cell": {"a": 4.18, "c": 5.093}, "sites": [["Cu", "2a", 0, 0, 0], ["Sb", "2c", "1/3", "2/3", 0.25]], "relaxed_in": "r²SCAN", "before_relaxation": {"source": "a calculated one from the Alexandria database", "space_group": "P6_3/mmc", "cell": {"a": 4.216, "c": 5.147}, "sites": [["Cu", "2a", 0, 0, 0], ["Sb", "2c", "1/3", "2/3", 0.25]]}}, "notes_on_the_results": {"notes": ["The relaxed crystal is itself among the listed phases, one from Alexandria.", "No lower state came from starting with parallel spins."]}, "run_times": {"relaxation_and_ground_state": ["The learned potential PET-MAD, first guess at the structure, which DFT may not use (4 atoms): 9 s on 4 vCPUs (AMD EPYC).", "r²SCAN single point, 4 runs (4 atoms): from 4 s (567 k-points, light settings) to 7 s (567 k-points, spin-polarised, light settings) on 4 vCPUs, summing to 20 s.", "r²SCAN relaxation (4 atoms, 648 k-points, 4 steps): 5 s on 4 vCPUs (AMD EPYC 9R45).", "r²SCAN relaxation (4 atoms, 3,328 k-points, 5 steps): 6 s on 16 vCPUs (AMD EPYC).", "r²SCAN single point with band energies (4 atoms, 800 k-points, bands at 228 k-points): 14 s on 4 vCPUs (Intel Xeon 6975P-C).", "r²SCAN single point with density of states (4 atoms, 2,156 k-points): 8 s on 4 vCPUs (Intel Xeon 6975P-C).", "r²SCAN+SOC single point with density of states (4 atoms, 2,156 k-points): 75 s on 4 vCPUs (Intel Xeon Platinum 8259CL).", "Together these used 10 vCPU-minutes."]}}